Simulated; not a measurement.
{"material": "amorphous SiO₂/largely crystalline HfO₂ with an oxide layer of 75% Ta and 25% Cs", "family": "dipole layers between amorphous silica and largely crystalline hafnia", "design": {"dopant": "Ta", "codopant": "Cs", "share": 25}, "added_cations_1e14_per_cm2": {"Cs": 1.81, "Ta": 5.44}, "method": "Learned potentials made this structure. NEP89 quenched the two films, and PET-MAD relaxed them, and then, with every mass set to 25 u, melted the middle of the stack at 5000 K, held it at 3200 K for 4.5 ps, cooled it to 1400 K in 9 ps and then to 100 K, and relaxed it. r²SCAN at 500 eV (PAW, Γ point, dipole correction) then relaxed it for up to 12 steps, towards 0.12 eV/Å. Atoms tagged 0 stayed where the potentials put them, and those tagged 2 moved as one body. The undoped stacks' and crystalline oxides' values were calculated beforehand in the DFT code, with the same PAW files. A threshold shift is the vacuum step of a blank, which is the same stack with a layer of HfO₂, less this stack's.", "check_against_measurements": "This method missed its check: for six elements, differences between mean shifts were 0.32 V off, where 0.25 was allowed and predicting no change gives 0.44. That supports a large change's direction, and not its size. The other quantities are unchecked. No measured shift was compared for Cs.", "limits": "There is no silicon channel, gate metal or fixed charge, and the layer was put at the interface by hand. The potentials have no explicit long-range electrostatics. PET-MAD's energies favour large dipoles more than r²SCAN's do, so it probably exaggerates differences between layers. The slab's free faces can set its gap. The melt's height is fixed by an assumed volume for each oxide, which the added thickness mostly repeats.", "note": "This is one small glass. Its step scatters from glass to glass by 0.6 to 1.2 V, depending on the layer, so only the mean of many is a prediction. A state's shares are as the DFT code divides it among the atoms, and another division would give other shares.", "zero_of_the_shifts": "The blank only adds HfO₂ to HfO₂, which should shift nothing, yet its vacuum step lies 0.26 ± 0.05 V from that of the stack with no layer, for an unknown cause. So the zero of these shifts is unsure by about that much, and those from the blank were mostly more negative than the measured ones.", "threshold_shift_of_all_cells_V": {"mean": -0.837, "standard_error": 0.093, "cells": 128, "mean_from_the_stack_with_no_layer": -0.572}, "r2SCAN": {"vacuum_step_hafnia_less_silica_eV": 1.168, "slab_gap_eV": 3.062, "highest_filled_state_shares": {"O": 0.95, "Si": 0.0, "Hf": 0.05, "Ta": 0.0, "Cs": 0.0}, "lowest_empty_state_shares": {"O": 0.7, "Si": 0.29, "Hf": 0.0, "Ta": 0.0, "Cs": 0.01}, "threshold_shift_V": -2.136, "largest_force_left_eV_per_angstrom": 0.085, "dopants": {"Cs": {"effective_coordination_number": 6.56, "oxygen_bond_angstrom": 3.127, "share_of_its_oxygens_on_Si": 0.15, "share_of_its_oxygens_on_Hf": 0.38}, "Ta": {"effective_coordination_number": 4.97, "oxygen_bond_angstrom": 1.944, "share_of_its_oxygens_on_Si": 0.0, "share_of_its_oxygens_on_Hf": 0.61}}, "Si_O_Si_bridges": 48, "oxygens_on_one_Si": 0, "O_O_bonds": 0}, "structure_from_the_learned_potentials": {"cell_angstrom": [10.5, 10.5, 30.0], "elements": "O O O Si O O Si O O Si Si Si O O Si Si O Si O Si O Si Si Si O O Si O Si O O O Si Si O O Si O O Si O O Si O O O O O O O O O O Si O Si Si O O Si O O O O O O O O Si O O O O Hf Hf O O O O O O O O Hf Hf O O Hf O O O Hf O O O O Hf Hf O O O O Hf O Hf O O O Hf O Hf Hf O O O O O Hf Hf Hf O O O Hf Hf O O Hf O Hf O O O Hf O Hf O O O O Hf O Hf O O O O Ta O O O Ta O O Ta O Ta Cs O O Ta Ta Cs O O O O O", "tags": "011011110011110001000010000011011101011110111101000011001110011110001010212112212221211212111111112222111222212212111221122122111222221121122211111111111111111111111111", "positions_angstrom": [[9.99, 1.163, 5.328], [6.491, 1.422, 10.566], [4.162, 8.637, 12.844], [6.334, 0.602, 7.118], [10.074, 8.276, 9.303], [7.704, 5.321, 12.362], [8.236, 3.888, 11.823], [0.413, 9.311, 11.41], [8.33, 4.993, 7.821], [7.31, 4.896, 9.085], [0.021, 1.711, 9.215], [4.122, 8.545, 9.681], [8.276, 9.803, 10.676], [0.722, 2.714, 10.263], [10.016, 8.405, 7.709], [2.273, 7.023, 6.938], [2.165, 5.665, 6.04], [7.519, 6.65, 11.457], [5.89, 4.426, 8.404], [10.462, 2.546, 6.117], [2.137, 4.033, 8.11], [7.879, 7.685, 5.895], [3.657, 4.382, 11.766], [8.198, 4.75, 6.204], [9.816, 9.944, 7.208], [5.176, 10.099, 6.566], [4.969, 8.501, 6.788], [7.59, 0.715, 6.1], [5.932, 2.042, 11.952], [7.158, 6.296, 9.909], [8.616, 7.689, 7.332], [4.786, 3.221, 11.966], [0.773, 3.96, 11.265], [9.526, 8.757, 10.742], [2.608, 6.528, 8.463], [7.899, 3.88, 10.218], [9.007, 10.452, 5.883], [2.134, 3.922, 12.22], [3.576, 4.683, 10.186], [7.667, 0.563, 9.845], [2.693, 0.079, 11.674], [3.49, 7.952, 6.344], [4.631, 7.222, 12.122], [8.878, 7.52, 11.571], [8.971, 1.482, 9.608], [5.155, 0.763, 12.675], [8.546, 9.016, 5.131], [9.855, 3.91, 12.061], [6.987, 0.029, 8.483], [0.841, 7.789, 6.988], [8.214, 6.169, 5.361], [1.482, 3.083, 5.757], [4.111, 7.225, 10.608], [4.223, 10.084, 12.013], [6.249, 7.796, 6.05], [5.566, 3.624, 7.006], [2.326, 5.153, 9.262], [6.25, 7.373, 12.157], [0.953, 0.413, 9.444], [2.477, 4.132, 6.525], [10.492, 2.224, 7.7], [7.302, 2.745, 12.556], [4.88, 9.693, 10.566], [2.571, 9.024, 9.572], [4.134, 5.73, 12.636], [5.664, 2.043, 7.318], [4.088, 3.887, 6.377], [4.992, 8.235, 8.377], [1.655, 9.968, 10.548], [6.736, 4.058, 5.957], [1.033, 5.249, 10.272], [9.41, 3.754, 5.774], [3.567, 0.429, 22.855], [0.922, 9.255, 19.689], [2.155, 5.685, 23.34], [0.963, 4.124, 15.639], [4.795, 5.847, 20.21], [8.775, 2.187, 24.819], [8.777, 9.183, 24.821], [2.409, 5.768, 21.198], [1.04, 0.436, 23.054], [6.291, 3.937, 23.055], [0.718, 9.186, 24.866], [8.58, 3.907, 20.634], [10.071, 0.435, 24.447], [6.772, 2.639, 16.662], [9.109, 5.414, 15.37], [2.156, 9.185, 23.34], [7.596, 2.173, 21.325], [8.776, 5.687, 24.822], [0.173, 0.405, 20.57], [8.584, 0.574, 20.58], [2.515, 0.26, 19.254], [6.889, 0.591, 19.212], [7.576, 5.645, 21.351], [4.63, 8.323, 18.687], [3.779, 7.601, 20.628], [5.846, 2.214, 18.41], [8.819, 7.43, 22.862], [3.526, 9.183, 24.813], [8.819, 0.431, 22.864], [0.717, 2.186, 24.868], [2.583, 0.441, 17.146], [4.704, 4.01, 18.492], [0.833, 5.629, 19.789], [6.292, 0.438, 23.054], [3.566, 3.933, 22.857], [1.038, 3.935, 23.052], [4.819, 7.435, 24.442], [0.132, 7.524, 20.495], [7.407, 9.186, 23.347], [2.154, 2.186, 23.339], [7.658, 9.131, 21.02], [5.965, 2.186, 24.868], [4.975, 9.36, 20.804], [9.338, 9.329, 19.086], [0.127, 3.92, 20.704], [4.818, 0.434, 24.44], [10.071, 3.935, 24.446], [0.852, 2.26, 19.756], [2.362, 2.173, 21.216], [1.04, 7.435, 23.054], [6.292, 7.437, 23.056], [3.688, 4.023, 20.451], [4.819, 3.935, 24.441], [5.966, 5.685, 24.869], [0.461, 5.796, 17.811], [6.452, 9.09, 19.093], [7.032, 7.119, 19.187], [7.406, 2.187, 23.346], [3.524, 2.184, 24.81], [3.526, 5.687, 24.811], [0.719, 5.684, 24.866], [10.071, 7.435, 24.446], [2.381, 9.113, 21.21], [8.599, 7.233, 20.654], [3.568, 7.431, 22.855], [4.326, 1.325, 17.485], [9.522, 3.414, 17.341], [8.816, 3.934, 22.864], [7.406, 5.686, 23.348], [5.965, 9.188, 24.868], [3.769, 0.501, 20.805], [1.104, 1.902, 17.775], [9.28, 5.624, 19.623], [3.476, 9.211, 16.46], [9.186, 2.727, 14.918], [3.269, 7.57, 17.291], [9.299, 2.176, 19.555], [2.118, 6.781, 15.937], [2.339, 7.385, 19.033], [9.458, 9.382, 17.118], [0.986, 9.455, 17.66], [2.139, 3.997, 19.257], [6.032, 5.478, 18.501], [9.912, 7.844, 16.106], [0.263, 2.311, 16.026], [6.927, 7.534, 15.074], [9.702, 0.519, 16.295], [4.768, 2.172, 20.306], [0.32, 5.969, 16.056], [8.21, 3.803, 16.174], [3.893, 3.857, 15.494], [6.977, 5.268, 16.89], [7.04, 3.977, 19.206], [4.648, 6.325, 17.142], [1.803, 1.344, 15.456], [7.538, 9.191, 17.296]]}, "structure_after_r2SCAN": {"cell_angstrom": [10.5, 10.5, 30.0], "elements": "O O O Si O O Si O O Si Si Si O O Si Si O Si O Si O Si Si Si O O Si O Si O O O Si Si O O Si O O Si O O Si O O O O O O O O O O Si O Si Si O O Si O O O O O O O O Si O O O O Hf Hf O O O O O O O O Hf Hf O O Hf O O O Hf O O O O Hf Hf O O O O Hf O Hf O O O Hf O Hf Hf O O O O O Hf Hf Hf O O O Hf Hf O O Hf O Hf O O O Hf O Hf O O O O Hf O Hf O O O O Ta O O O Ta O O Ta O Ta Cs O O Ta Ta Cs O O O O O", "tags": "011011110011110001000010000011011101011110111101000011001110011110001010212112212221211212111111112222111222212212111221122122111222221121122211111111111111111111111111", "positions_angstrom": [[9.99, 1.163, 5.328], [6.51, 1.412, 10.562], [4.166, 8.632, 12.832], [6.334, 0.602, 7.118], [10.07, 8.263, 9.297], [7.751, 5.283, 12.372], [8.251, 3.853, 11.809], [0.415, 9.31, 11.397], [8.33, 4.993, 7.821], [7.31, 4.896, 9.085], [0.046, 1.687, 9.213], [4.153, 8.528, 9.708], [8.271, 9.773, 10.67], [0.757, 2.69, 10.246], [10.016, 8.405, 7.709], [2.273, 7.023, 6.938], [2.165, 5.665, 6.04], [7.537, 6.625, 11.501], [5.89, 4.426, 8.404], [10.462, 2.546, 6.117], [2.137, 4.033, 8.11], [7.879, 7.685, 5.895], [3.67, 4.373, 11.781], [8.198, 4.75, 6.204], [9.816, 9.944, 7.208], [5.176, 10.099, 6.566], [4.969, 8.501, 6.788], [7.59, 0.715, 6.1], [5.945, 2.033, 11.95], [7.168, 6.281, 9.941], [8.616, 7.689, 7.332], [4.819, 3.223, 11.925], [0.791, 3.929, 11.262], [9.53, 8.739, 10.746], [2.608, 6.528, 8.463], [7.899, 3.862, 10.201], [9.007, 10.452, 5.883], [2.146, 3.901, 12.205], [3.573, 4.69, 10.196], [7.678, 0.545, 9.851], [2.706, 0.078, 11.664], [3.49, 7.952, 6.344], [4.672, 7.208, 12.161], [8.9, 7.5, 11.578], [8.998, 1.443, 9.606], [5.17, 0.76, 12.666], [8.546, 9.016, 5.131], [9.867, 3.851, 12.034], [6.987, 0.029, 8.483], [0.841, 7.789, 6.988], [8.214, 6.169, 5.361], [1.482, 3.083, 5.757], [4.217, 7.206, 10.619], [4.234, 10.082, 12.02], [6.249, 7.796, 6.05], [5.566, 3.624, 7.006], [2.329, 5.15, 9.271], [6.292, 7.342, 12.246], [0.988, 0.388, 9.419], [2.477, 4.132, 6.525], [10.492, 2.224, 7.7], [7.333, 2.706, 12.548], [4.893, 9.699, 10.568], [2.589, 8.974, 9.609], [4.135, 5.723, 12.642], [5.664, 2.043, 7.318], [4.088, 3.887, 6.377], [4.992, 8.235, 8.377], [1.672, 9.952, 10.551], [6.736, 4.058, 5.957], [1.024, 5.225, 10.262], [9.41, 3.754, 5.774], [4.13, 0.8, 23.269], [1.484, 9.61, 20.085], [2.718, 6.056, 23.754], [1.499, 4.478, 16.029], [5.346, 6.219, 20.609], [9.339, 2.558, 25.234], [9.341, 9.554, 25.235], [2.973, 6.131, 21.606], [1.603, 0.807, 23.469], [6.854, 4.308, 23.469], [1.281, 9.557, 25.281], [9.155, 4.281, 21.06], [10.634, 0.806, 24.861], [7.301, 3.017, 17.072], [9.639, 5.775, 15.769], [2.719, 9.556, 23.755], [8.147, 2.551, 21.73], [9.34, 6.058, 25.236], [0.717, 0.749, 20.973], [9.135, 0.949, 21.005], [3.058, 0.64, 19.656], [7.455, 0.946, 19.602], [8.14, 6.016, 21.76], [5.162, 8.731, 19.072], [4.33, 7.958, 21.058], [6.398, 2.571, 18.832], [9.382, 7.801, 23.277], [4.089, 9.554, 25.227], [9.382, 0.802, 23.278], [1.28, 2.557, 25.282], [3.134, 0.803, 17.551], [5.269, 4.374, 18.904], [1.392, 6.003, 20.198], [6.855, 0.809, 23.469], [4.129, 4.304, 23.271], [1.601, 4.306, 23.466], [5.382, 7.806, 24.856], [0.7, 7.895, 20.917], [7.97, 9.558, 23.762], [2.717, 2.558, 23.754], [8.218, 9.505, 21.414], [6.528, 2.557, 25.282], [5.532, 9.722, 21.206], [9.912, 9.649, 19.464], [0.699, 4.285, 21.11], [5.382, 0.806, 24.855], [10.634, 4.306, 24.86], [1.41, 2.614, 20.166], [2.919, 2.539, 21.624], [1.604, 7.806, 23.468], [6.855, 7.808, 23.471], [4.232, 4.382, 20.873], [5.382, 4.306, 24.855], [6.529, 6.056, 25.283], [1.016, 6.156, 18.208], [6.995, 9.451, 19.496], [7.581, 7.488, 19.604], [7.969, 2.558, 23.761], [4.087, 2.555, 25.225], [4.089, 6.058, 25.226], [1.282, 6.055, 25.281], [10.634, 7.806, 24.86], [2.944, 9.493, 21.611], [9.167, 7.607, 21.076], [4.131, 7.802, 23.27], [4.878, 1.688, 17.898], [10.064, 3.766, 17.761], [9.379, 4.305, 23.278], [7.97, 6.057, 23.763], [6.529, 9.559, 25.282], [4.316, 0.855, 21.223], [1.657, 2.275, 18.174], [9.849, 5.999, 20.045], [4.021, 9.589, 16.825], [9.693, 3.09, 15.339], [3.809, 7.965, 17.703], [9.866, 2.544, 19.978], [2.653, 7.148, 16.33], [2.896, 7.742, 19.452], [10.002, 9.718, 17.511], [1.566, 9.792, 18.051], [2.706, 4.36, 19.661], [6.588, 5.84, 18.925], [10.458, 8.198, 16.483], [0.793, 2.664, 16.441], [7.43, 7.879, 15.382], [10.261, 0.875, 16.713], [5.319, 2.524, 20.708], [0.878, 6.326, 16.453], [8.748, 4.183, 16.605], [4.434, 4.224, 15.968], [7.492, 5.656, 17.275], [7.621, 4.36, 19.599], [5.165, 6.706, 17.551], [2.344, 1.72, 15.856], [8.09, 9.523, 17.663]]}, "run_times": ["melt and quench of 2 cells with the learned potential PET-MAD, 64 runs (168 atoms): 2,110 to 6,771 s each on 4 vCPUs (AMD EPYC, Intel Xeon).", "r²SCAN relaxation, 128 runs (168 atoms): 144 to 1,174 s each on 16 vCPUs (AMD EPYC, Intel Xeon).", "HSE06 single point, 4 runs (168 atoms): 467 to 1,101 s each on 16 vCPUs (AMD EPYC)."]}